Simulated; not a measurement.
{"material": "amorphous Ge₃₇Te₆₃", "family": "selector and phase-change alloys", "design": {"base": "Te", "second": "Ge", "second_percent": 37, "third": null, "third_percent": 0, "fourth": null, "fourth_percent": 0}, "nominal_atomic_percent": {"Ge": 37.0, "Te": 63.0}, "method": "One cell of this glass, which learned potentials quenched from the melt and DFT then relaxed. One cell's values scatter about the glass's. The melts were cooled under a load, which was chosen to bring six trial glasses near their measured densities. So fast a quench leaves more disorder than a real glass has, and the composition may really crystallise or unmix. VASP then calculated the cells in r²SCAN+rVV10 at one k-point, without spin. A cell counts as relaxed if no force is over 0.15 eV/Å. A learned potential proposes how the ions follow a strain or a field, and directions in which it slides are pinned. That can leave one cell's modulus a fifth too high. The moduli are Voigt's averages, an upper bound. Neighbours are counted within 0.4 Å of the sum of their covalent radii but not across four-membered rings, and their means are over the atoms. The mean bond length averages each kind of bond's median. The formation energy is from the elements' crystals and molecules, whose runs had their own cutoff and k-meshes, with no correction. The electrons' responses are plain r²SCAN's. The spectrum is of independent electrons on a finer mesh, with the empty bands raised by HSE06's shift. Tauc's line is fitted where α is 100,000 to 400,000 per cm. The index is at 1550 nm, from that spectrum alone. The index leaves out the defects' absorption, below the Tauc gap or under 0.25 eV in r²SCAN. A nearly gapless cell's index can be a fifth from the others'.", "check_against_measurements": {"summary": "Against measurements on chalcogenide films and glasses, this method's mean error, and its root-mean-square error in a change, were: density 3% low and 4% (32 cases, and 1 with no value); Young's modulus 14% low and 20% (32 cases); index 7% high and 11% (18 cases); dielectric constant κ 4% high and 24% (8 cases, and 2 with no value); Tauc gap 22% low and 29% (27 cases). Over amorphous materials of all sorts, they were 1% high and 2% for 50 bond lengths, and 1% high and 13% for 53 coordination numbers. Between like materials the Tauc gap did no better than predicting no change. There were too few cases to judge dielectric constant κ. No formation energy or thermal conductivity was compared.", "properties": {"density": {"bar": "met", "least_change_taken_as_resolved": "10%"}, "Young's modulus": {"bar": "missed, with an error in a change of 20%, against a bar of 13% and 44% for predicting no change", "least_change_taken_as_resolved": "22%"}, "refractive index": {"bar": "missed, with an error in a change of 11%, against a bar of 3.5% and 22% for predicting no change", "least_change_taken_as_resolved": "13%"}, "mean bond length": {"bar": "missed, with an error in a change of 2.7% among films, against a bar of 2% and 22% for predicting no change", "least_change_taken_as_resolved": "4%"}, "mean coordination number": {"bar": "missed, with an error in a change of 13% (15% among films), against a bar of 10% and 69% for predicting no change", "least_change_taken_as_resolved": "17%"}}, "failed": {"Tauc gap, between like materials": "an error in a change of 29%, against a bar of 9% and 24% for predicting no change"}}, "atoms_in_the_cell": {"Ge": 37, "Te": 63}, "density_g_per_cm3": 5.592, "youngs_modulus_gpa": 28.334, "mean_coordination": 2.84, "mean_bond_length_angstrom": 2.753, "formation_energy_ev_per_atom": 0.061, "refractive_index": 4.723, "bulk_modulus_gpa": 20.647, "shear_modulus_gpa": 11.144, "hse06_gap_between_levels_at_gamma_ev": 0.319, "failures": ["It gave no response to a field. Its gap in r²SCAN is under 0.25 eV, which is too narrow for a finite field."], "structure_from_the_learned_potential": {"cubic_cell_side_angstrom": 14.613, "positions_angstrom": {"Ge": [[1.258, 14.602, 3.708], [11.087, 12.772, 10.516], [11.411, 4.898, 3.91], [11.856, 6.643, 0.782], [8.003, 4.583, 4.62], [7.869, 9.387, 10.352], [4.705, 7.052, 6.52], [8.818, 0.801, 8.113], [5.014, 9.412, 3.012], [4.758, 10.874, 13.875], [0.443, 1.721, 6.966], [8.631, 8.521, 5.096], [2.521, 12.798, 11.086], [4.276, 5.181, 2.5], [12.765, 5.332, 11.741], [0.817, 5.868, 0.144], [7.089, 2.792, 1.518], [8.68, 0.74, 2.539], [11.939, 13.341, 2.027], [1.915, 7.582, 4.182], [7.884, 6.979, 1.378], [1.443, 12.321, 0.786], [12.718, 9.594, 7.965], [14.1, 7.641, 4.937], [8.087, 3.032, 11.139], [3.517, 3.501, 13.716], [6.446, 13.724, 5.185], [10.211, 5.645, 11.527], [4.373, 9.555, 10.209], [0.092, 1.984, 12.36], [7.897, 6.073, 8.199], [6.024, 6.229, 9.906], [11.244, 9.374, 11.841], [8.298, 11.292, 2.285], [5.26, 1.211, 9.966], [12.618, 11.206, 5.114], [9.656, 14.268, 13.828]], "Te": [[2.202, 5.545, 12.479], [10.633, 10.38, 6.613], [9.081, 2.038, 5.087], [10.039, 6.071, 5.833], [10.006, 7.51, 13.569], [5.57, 3.839, 11.093], [11.858, 2.449, 4.742], [9.823, 9.026, 2.705], [7.214, 13.197, 7.723], [3.618, 6.873, 9.076], [0.45, 2.503, 4.493], [12.762, 13.825, 5.089], [11.84, 0.718, 9.324], [2.025, 3.618, 1.45], [3.188, 14.13, 8.25], [8.923, 11.449, 11.634], [10.948, 1.177, 1.123], [14.314, 0.031, 10.532], [5.148, 12.24, 11.691], [9.405, 4.024, 9.102], [6.331, 1.608, 7.427], [9.728, 4.806, 1.918], [1.019, 11.279, 12.955], [7.879, 0.481, 10.787], [6.536, 7.754, 11.992], [0.101, 10.34, 6.433], [7.305, 13.63, 0.492], [12.877, 7.057, 8.55], [2.909, 7.491, 1.744], [3.999, 12.407, 1.249], [6.781, 11.008, 4.488], [14.063, 8.201, 14.442], [0.548, 6.173, 6.996], [3.458, 9.332, 5.413], [9.812, 13.113, 3.8], [13.72, 5.647, 3.074], [13.117, 3.103, 8.178], [13.744, 7.781, 11.618], [2.332, 10.957, 9.114], [6.002, 5.091, 0.303], [0.258, 14.607, 1.027], [3.786, 13.42, 5.619], [2.658, 1.294, 12.395], [13.025, 4.455, 14.188], [6.212, 4.484, 6.813], [12.585, 13.233, 12.751], [9.461, 3.601, 13.186], [6.13, 1.341, 14.12], [0.226, 13.717, 7.013], [2.912, 5.375, 5.275], [6.45, 7.133, 3.758], [5.363, 2.346, 3.571], [10.026, 8.147, 9.636], [2.722, 2.362, 8.044], [6.434, 9.732, 8.255], [6.81, 9.64, 0.264], [10.783, 11.888, 14.609], [3.308, 1.111, 2.095], [0.977, 10.827, 2.846], [13.069, 11.067, 10.057], [2.889, 9.203, 13.096], [0.188, 4.064, 10.448], [12.85, 10.17, 2.713]]}}, "structure_relaxed_by_dft": {"cubic_cell_side_angstrom": 14.713, "positions_angstrom": {"Ge": [[1.165, 14.677, 3.695], [11.085, 12.851, 10.567], [11.493, 4.957, 3.962], [11.981, 6.709, 0.825], [8.044, 4.738, 4.613], [7.98, 9.441, 10.496], [4.768, 7.04, 6.445], [8.87, 0.884, 8.094], [4.956, 9.465, 3.031], [4.91, 11.109, 13.955], [0.334, 1.696, 6.968], [8.625, 8.647, 5.147], [2.546, 12.852, 11.012], [4.271, 5.113, 2.563], [12.832, 5.382, 11.83], [0.809, 5.867, 0.121], [7.048, 2.753, 1.473], [8.814, 0.787, 2.512], [12.039, 13.499, 1.982], [1.981, 7.565, 4.213], [7.886, 6.991, 1.405], [1.441, 12.392, 0.783], [12.879, 9.757, 8.053], [14.24, 7.674, 5.007], [8.123, 2.955, 11.206], [3.531, 3.425, 13.806], [6.412, 13.746, 5.067], [10.257, 5.6, 11.669], [4.485, 9.523, 10.168], [0.045, 2.125, 12.489], [8.048, 6.095, 8.303], [6.156, 6.232, 10.044], [11.363, 9.389, 12.034], [8.3, 11.41, 2.338], [5.338, 1.08, 10.082], [12.732, 11.215, 5.073], [9.8, 14.479, 13.889]], "Te": [[2.209, 5.487, 12.541], [10.77, 10.537, 6.688], [9.012, 2.132, 5.052], [10.087, 6.184, 5.885], [10.076, 7.477, 13.634], [5.611, 3.817, 11.147], [11.838, 2.46, 4.791], [9.823, 9.174, 2.75], [7.169, 13.416, 7.665], [3.775, 6.968, 9.109], [0.298, 2.493, 4.48], [12.968, 13.85, 4.952], [11.879, 0.896, 9.431], [2.028, 3.639, 1.457], [3.169, 14.228, 8.263], [9.049, 11.431, 11.923], [11.102, 1.252, 1.163], [14.298, 0.138, 10.698], [5.15, 12.53, 11.76], [9.503, 4.04, 9.242], [6.314, 1.584, 7.495], [9.777, 4.868, 1.978], [1.144, 11.348, 13.008], [7.981, 0.402, 10.783], [6.559, 7.846, 12.116], [0.132, 10.4, 6.397], [7.394, 13.769, 0.396], [13.048, 7.198, 8.618], [3.051, 7.447, 1.783], [4.009, 12.496, 1.285], [6.758, 11.051, 4.534], [14.221, 8.247, 14.523], [0.66, 6.317, 7.128], [3.468, 9.426, 5.387], [9.871, 13.305, 3.819], [13.857, 5.64, 3.111], [13.181, 3.159, 8.244], [13.849, 7.836, 11.695], [2.401, 10.9, 9.132], [6.033, 5.093, 0.393], [0.234, 14.698, 1.048], [3.762, 13.347, 5.658], [2.566, 1.307, 12.428], [13.115, 4.518, 14.295], [6.303, 4.61, 6.899], [12.657, 13.367, 12.81], [9.539, 3.477, 13.258], [6.002, 1.309, 14.209], [0.093, 13.764, 7.138], [2.961, 5.338, 5.328], [6.492, 7.222, 3.811], [5.418, 2.238, 3.618], [10.138, 8.147, 9.834], [2.639, 2.304, 8.025], [6.62, 9.8, 8.321], [6.933, 9.791, 0.309], [10.793, 12.022, 0.018], [3.292, 1.144, 2.185], [0.933, 10.793, 2.773], [13.165, 11.176, 10.191], [3.054, 9.367, 13.309], [0.231, 4.154, 10.551], [12.867, 10.171, 2.662]]}}, "run_times": ["melt and quench on a learned NEP in LAMMPS, and an anneal on PET-MAD-S 1.6, 6 runs (100 atoms): 1,169 to 1,877 s each on 4 vCPUs (AMD EPYC).", "r²SCAN+rVV10 relaxation in VASP, 6 runs (100 atoms): 411 to 1,979 s each on 16 vCPUs (AMD EPYC, Intel Xeon).", "r²SCAN response to a field in VASP, 3 runs (100 atoms): 2,071 to 3,984 s each on 16 vCPUs (AMD EPYC, Intel Xeon).", "r²SCAN+rVV10 force constants in VASP, 3 runs (100 atoms): 583 to 818 s each on 16 vCPUs (AMD EPYC).", "r²SCAN+rVV10 elastic constants in VASP, 6 runs (100 atoms): 784 to 2,289 s each on 16 vCPUs (AMD EPYC, Intel Xeon).", "HSE06 levels in VASP, 4 runs (100 atoms): 196 to 401 s each on 16 vCPUs (AMD EPYC, Intel Xeon).", "r²SCAN optical spectrum in VASP, 4 runs (100 atoms): 448 to 882 s each on 16 vCPUs (AMD EPYC, Intel Xeon).", "r²SCAN response to a field in VASP, with no result: 59 s on 16 vCPUs (Intel Xeon)."]}